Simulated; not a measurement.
{"formula": "SrCaInSn", "space_group": "F-43m", "property": "Bader charges", "method": {"name": "r²SCAN, with Bader's analysis of the density", "program": "our DFT code", "known_error": "In our tests on over 100 crystals, our DFT code's and VASP's mean charges of an element differed by 0.01 e in the median, and by about 0.3 e at most, in perchlorates, where our DFT code's match a calculation with all the electrons."}, "notes": ["A Bader charge is not an oxidation state: in a salt it's usually smaller, and in an alloy it also counts how the atoms share the space.", "Our own script averages the atoms' charges, and gives any maximum of the density on a bond between two like atoms of a non-metal or metalloid to those atoms.", "Electrons between the atoms, as in an electride, count as an atom's unless the density has a maximum there.", "The values leave out spin–orbit coupling."], "values": {"mean_charges_e": {"Sr": 1.28, "Ca": 1.33, "In": -1.06, "Sn": -1.56}, "mean_basin_volumes_Å3": {"Sr": 20.6, "Ca": 16.2, "In": 40.5, "Sn": 46.0}}, "structure": {"cell": {"a": 7.9}, "sites": [["Sr", "4a", 0, 0, 0], ["Ca", "4b", 0.5, 0.5, 0.5], ["In", "4c", 0.25, 0.25, 0.25], ["Sn", "4d", 0.75, 0.75, 0.75]], "relaxed_in": "r²SCAN", "starting_structure": "a calculated one from the Alexandria database"}, "ground_state": {"method": "r²SCAN", "program": "our DFT code", "energy_above_hull_meV_per_atom": 126, "magnetic_order": "none"}, "run_times": {"this_property": ["Our DFT code, r²SCAN single point with Bader charges (4 atoms, 12×12×12 k-mesh): 12 s on 4 vCPUs (Intel Xeon)."]}}